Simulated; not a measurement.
{"formula": "Gd2RuPt", "space_group": "P4/mmm", "property": "Mössbauer parameters", "of": {"nucleus": "155Gd"}, "method": {"name": "r²SCAN", "program": "dft", "known_error": "In our tests its isomer shifts missed 17 measured ones by 0.02 mm/s on average, of a range of 0.7."}, "notes": ["The parameters are for atoms at rest. Velocities are for the γ ray of 86.5 keV. The coupling is eQVzz, for the ground level's tabulated quadrupole moment Q of +1270 mb (Stone, IAEA, INDC(NDS)-0833, 2021).", "The isomer shift is against a source in SmPd₃, from the density at the nucleus by a straight line that is fitted to the measured shifts of 17 sites. Thirteen of those sites are in closely related silicides, and none is in an oxide. In our tests on three metals, Vzz was 0.4 to 1.6 times the measured one.", "Spin–orbit coupling is left out, which can move the gradients at and beside Gd and Pt. In our tests it moved some heavy elements' by next to nothing, and Bi's in Bi₂Se₃ by over half.", "The gradients are those of the magnetic state, whose order, uneven filling of the orbitals or slight distortion can give a site a gradient or an asymmetry that the structure's symmetry forbids.", "The remaining notes are on the crystal's structure and ground state.", "r²SCAN can give a metal moments that are too large, or that the real one lacks, and can choose the wrong order."], "caution": "The crystal's structure or ground state is in some doubt; see the notes after the results.", "structure": {"cell": {"a": 3.477, "c": 6.889}, "sites": [["Gd", "2g", 0, 0, 0.244], ["Ru", "1c", 0.5, 0.5, 0], ["Pt", "1d", 0.5, 0.5, 0.5]], "relaxed_in": "r²SCAN", "starting_structure": "a calculated one from the Open Quantum Materials Database"}, "values": {"sites": {"Gd": {"isomer_shift_mm_per_s": 0.09, "quadrupole_coupling_mm_per_s": 1.31, "Vzz_1e21_V_per_m2": 2.99, "asymmetry": 0, "Vzz_axis": "along c"}}}, "ground_state": {"method": "r²SCAN", "program": "dft", "energy_above_hull_meV_per_atom": 9, "magnetic_order": "ferrimagnetic"}, "notes_on_the_results": {"notes": ["No hyperfine field is given, since in our tests at Eu and Gd its contact part was 3 to 8 times the whole measured field.", "The remaining notes are on the crystal's structure and ground state.", "Learned potentials relaxed some other structures of this formula and put them higher, and DFT didn't calculate them, so one may still be lower."]}, "run_times": {"this_property": ["r²SCAN single point with electric field gradients, 2 runs (4 atoms, spin-polarised): 53 s (4,624 k-points) and 2.2 min (11,638 k-points) on 16 vCPUs (Intel Xeon)."]}}